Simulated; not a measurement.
{"formula": "EuGd2O4", "space_group": "Fd-3m", "property": "electric field gradients and quadrupole couplings", "method": {"name": "r²SCAN", "program": "dft", "known_error": "In our tests on 74 crystals, none a known magnet or with a U, 83 quadrupole couplings lay typically 10% from the measured ones, but small ones can be far off, and in four salts with nearly degenerate d orbitals Fe's Mössbauer splittings were mostly 1.6 to 3 times too large."}, "notes": ["The gradients are for atoms at rest. Vzz is the tensor's principal value of largest size. A coupling is the size of eQVzz/h, for the isotope's tabulated quadrupole moment Q (Stone, IAEA, INDC(NDS)-0833, 2021).", "Spin–orbit coupling is left out, which can move the gradients at and beside Eu and Gd. In our tests it moved some heavy elements' by next to nothing, and Bi's in Bi₂Se₃ by over half.", "The gradient at Gd is less sure than the known error says: in our tests on three metals, Gd's was 0.4 to 1.6 times the measured one.", "We haven't compared a gradient at Eu with measurement, so the known error doesn't cover it.", "The gradients are those of the magnetic state, whose order, uneven filling of the orbitals or slight distortion can give a site a gradient or an asymmetry that the structure's symmetry forbids. Where it makes a site's atoms differ, the largest is given. An NQR line leaves out the hyperfine field of that order, which would split it.", "The remaining notes are on the crystal's structure and ground state.", "r²SCAN can make the volume of a compound of divalent Eu 5% too small.", "r²SCAN puts europium's filled 4f states too high, so the real gap may be much wider than r²SCAN's.", "r²SCAN can choose the wrong magnetic order, or give one to a crystal that really has none."], "caution": "The crystal's structure or ground state is in some doubt; see the notes after the results.", "values": {"sites": {"Eu": {"Vzz_1e21_V_per_m2": 0.036, "asymmetry": 0.61, "isotope": "151Eu", "quadrupole_coupling_size_MHz": 0.778, "highest_NQR_line_MHz": 0.219}, "Gd": {"Vzz_1e21_V_per_m2": -14.5, "asymmetry": 0.0, "isotope": "155Gd", "quadrupole_coupling_size_MHz": 446, "highest_NQR_line_MHz": 223}, "O": {"Vzz_1e21_V_per_m2": -0.7, "asymmetry": 0.03, "Vzz_axis": "along ⟨111⟩ (towards a neighbouring Eu)", "isotope": "17O", "quadrupole_coupling_size_MHz": 0.436, "highest_NQR_line_MHz": 0.131}}}, "structure": {"origin_choice": 2, "cell": {"a": 9.862}, "sites": [["Eu", "8a", 0.125, 0.125, 0.125], ["Gd", "16d", 0.5, 0.5, 0.5], ["O", "32e", 0.2647, 0.2647, 0.2647]], "relaxed_in": "r²SCAN", "starting_structure": "a calculated one from the Open Quantum Materials Database"}, "ground_state": {"method": "r²SCAN", "program": "dft", "energy_above_hull_meV_per_atom": 36, "magnetic_order": "antiferromagnetic", "kind_of_order_is_decided_in_this_method": false}, "notes_on_the_results": {"notes": ["Among the atoms of O, Vzz lies along 8 different directions.", "By Löwdin's projections, O's p orbital along the axis of Vzz holds 1.66 electrons, and the two across it 1.66 each on average. These counts move charge from anions to cations, so they compare only between sites with like neighbours, and to about 0.03 electron. In our tests an imbalance of under 0.2 electron followed the gradient poorly.", "The remaining notes are on the crystal's structure and ground state.", "Another structure of this formula, one built by analogy with a form of EuY₂O₄, in space group Pnma, lies 12 meV per atom below the crystal.", "The magnetic order is undecided, since the lowest states are too close to rank with confidence.", "The gap depends on the order: in r²SCAN and on the same k-points, another state, with a net moment of 7.0 μB per formula unit, has a gap that is 0.15 eV narrower."]}, "run_times": {"this_property": ["r²SCAN single point with electric field gradients (14 atoms, 6×6×6 k-mesh, spin-polarised): 3.8 min on 16 vCPUs (Intel Xeon).", "r²SCAN single point (14 atoms, 6×6×6 k-mesh, spin-polarised): 4.6 min on 16 vCPUs (Intel Xeon).", "Together these used 2.2 vCPU-hours."]}}